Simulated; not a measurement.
{"formula": "Pt2RhGa", "space_group": "Fmmm", "property": "optical response and colour of a metal", "method": {"name": "r²SCAN", "program": "dft", "known_error": "In our tests on 21 metals, its reflectance near 633 nm missed the measured one by 4 percentage points in the median, but by 19 to 28 in copper, TiN and AuAl₂, and in an earlier test by 38 in VN."}, "notes": ["The spectrum is that of independent particles, without local fields or spin–orbit coupling. The free electrons' damping isn't calculated, but taken as 0.1 eV. The transitions between bands are smeared by 0.1 eV, and their lifetimes, which would smooth peaks and dips, are left out.", "A reflectance is a flat surface's at normal incidence, and the colour is that of its mirror reflection in daylight. They and ε are means over polarisations. The film is free-standing and has that mean ε, and the sunlight is AM1.5G. The sphere is far smaller than the wavelength, and a value for a range is a mean over photon energy.", "The lowest plasmon is taken as the first energy at which ε₁ rises through zero with an ε₂ under 2, or under 5 if that zero is sharp. The strongest peak of energy loss can lie far higher. Over 8 eV ε₁ often grazes zero, so the plasmon can be many eV wide, and another zero could have counted. Its energy hasn't been tested against measurement."], "structure": {"cell": {"a": 7.436, "b": 7.748, "c": 8.111}, "sites": [["Pt", "8f", 0.25, 0.25, 0.25], ["Pt", "8h", 0, 0.1982, 0], ["Rh", "8g", 0.3088, 0, 0], ["Ga", "8i", 0, 0, 0.2473]], "relaxed_in": "r²SCAN", "starting_structure": "a calculated one from the Alexandria database"}, "values": {"unscreened_plasma_energy_of_free_electrons_eV": 3.52, "least_unscreened_plasma_energy_over_polarisations_eV": 3.26, "polarisation_of_plasmon_and_onset": "along c", "lowest_plasmon_eV": 22.06, "interband_onset_eV": null, "reflectance_percent": {"450 nm": 64, "550 nm": 62, "633 nm": 61, "650 nm": 60}, "permittivity_at_633_nm": {"ε1": 1.5, "ε2": 33}, "interband_ε2": {"0.5 eV": 112, "0.75 eV": 73, "1 eV": 51, "1.25 eV": 38, "1.5 eV": 30, "2 eV": 33, "3 eV": 15, "5 eV": 7.3}, "colour_CIELAB": {"L*": 83, "a*": -1, "b*": -1, "C*": 1}, "sunlight_absorbed_by_an_opaque_piece_percent": 36, "daylight_through_a_10_nm_film_percent": 14, "width_of_hyperbolic_range_eV": 0.0, "absorption_of_a_small_sphere_in_water_um2_per_um3": {"400 to 700 nm": 12, "700 to 1350 nm": 4.0}, "mean_interband_ε2_from_800_to_2500_nm": 57}, "ground_state": {"method": "r²SCAN", "program": "dft", "energy_above_hull_meV_per_atom": 4, "magnetic_order": "none"}, "notes_on_the_results": {"notes": ["The free electrons' plasma energy is 3.52 eV (3.4 along a, 3.3 along b and 3.8 along c). The plasmon is given for light polarised along c, where the crystal conducts best. That polarisation's ε₁ first rises through zero at 0.36 eV, but with an ε₂ of 124 that is too damped to count as a plasmon. The lowest zero that is sharp, or has little loss, is the plasmon at 22.06 eV.", "For light polarised along c, the ε₂ of the transitions between bands is already over 1 at 0.3 eV, the lowest energy that is looked at, so no onset is given. A clear window, in which it stays under 1 just above the plasmon, is looked for only where the plasmon lies under 5 eV.", "At 633 nm, by axis, ε is −2.2 + 30i along a, 0.19 + 29i along b and 6.4 + 38i along c.", "The absorption of a small sphere of it in water has no strong, clear peak between 0.5 and 5 eV, but rises to 68 μm² per μm³ by 5 eV. The sphere's plasmon needs ε₁ near −3.5 and a small ε₂.", "From 1.40 eV to 2.06 eV, ε₁ is negative for one polarisation and positive for another, and that is the widest of several such stretches. But to count as hyperbolic it has to be larger in size than ε₂ in both, and no such range is 0.05 eV wide. Within that stretch it comes nearest at 1.52 eV, where ε is −6.3 + 35i along a, −2.6 + 29i along b and 5.0 + 27i along c."]}, "run_times": {"this_property": ["r²SCAN single point with independent-particle optics (8 atoms, 8×8×8 k-mesh, 135 bands, k·p interpolation between the k-points): 1.9 min on 4 vCPUs (AMD EPYC)."]}}